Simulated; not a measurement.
{"formula": "HfMoCu", "space_group": "P4/nmm", "property": "orbital make-up of the electronic states", "method": {"name": "r²SCAN, with Löwdin's projections of the states", "program": "our DFT code", "known_error": "In our tests on 61 crystals, our DFT code and VASP agreed within 0.05 eV on a centre and 1 point on a share nine times in ten, but another choice of orbitals often changes a share by 10 to 60% of itself, and typically moves a centre by 0.1 eV, or by 0.3 for an early metal's d and 0.7 for a metal's p."}, "notes": ["Our DFT code projects the states on free atoms' orbitals, made orthogonal by Löwdin's method, and our own script averages over energy, so counts and shares are approximate.", "A shell's centre is the mean energy of the middle 80% of its filled states, over all its element's atoms, and its marks are the means around their 10% and 90% points. Its count includes its share of the bonds, so a formally empty shell has one too.", "Energies are from the Fermi level, and states are counted down to −12 eV, or −17 for Hf 5d and Mo 4d. A shell may have gaps between its marks, so its centre is a mean and needn't be a level. Weight in a distant band can pull a mark far out, and the centre too.", "Densities of states are of both spins, and are converged to about 5%, except beside narrow peaks and in dips. Those at the Fermi level are averaged over about 0.1 eV, so beside a steep edge they take in its tail.", "The rest of the states lies in shells that aren't named, such as most elements' outer s, or in no orbital, as between the atoms. Most metals' empty p shells aren't projected on, so their neighbours' counts and shares take in part of that weight.", "These states are calculated without spin–orbit coupling, which would split Hf 5d."], "values": {"filled_shells": {"Hf 5d": {"electrons_per_atom": 3.1, "centre_eV": -2.45, "lower_mark_eV": -4.7, "upper_mark_eV": -0.6}, "Mo 4d": {"electrons_per_atom": 5.3, "centre_eV": -2.27, "lower_mark_eV": -4.0, "upper_mark_eV": -0.8}, "Cu 3d": {"electrons_per_atom": 9.7, "centre_eV": -3.59, "lower_mark_eV": -4.6, "upper_mark_eV": -2.6}}, "states_at_the_fermi_level_per_eV_per_atom": 0.42, "mean_states_per_eV_per_atom_in_ranges_from_the_fermi_level": {"−1.5 to 0 eV": 0.67, "−0.3 to 0 eV": 0.44, "0 to 0.3 eV": 0.4, "0 to 1.5 eV": 0.59}, "shares_at_the_fermi_level_percent": {"Hf 5d": 40, "Mo 4d": 27, "Cu 3d": 4, "the rest": 29}, "states_at_the_fermi_level_per_eV_per_atom_of_its_element": {"Hf 5d": 0.51, "Mo 4d": 0.34, "Cu 3d": 0.053}}, "structure": {"origin_choice": 2, "cell": {"a": 3.238, "c": 9.218}, "sites": [["Hf", "2c", 0.25, 0.25, 0.2325], ["Mo", "2c", 0.25, 0.25, 0.5804], ["Cu", "2c", 0.25, 0.25, 0.9338]], "relaxed_in": "r²SCAN", "starting_structure": "a calculated one from the Alexandria database"}, "ground_state": {"method": "r²SCAN", "program": "our DFT code", "energy_above_hull_meV_per_atom": 17, "magnetic_order": "none"}, "notes_on_the_results": {"notes": ["Within 1.5 eV of the Fermi level the density of states, per eV and atom and averaged over about 0.1 eV, is highest (1.03) at +1.20 eV. Within 1.5 eV of the Fermi level it is lowest (0.34) at +0.30 eV."]}, "run_times": {"this_property": ["Our DFT code, r²SCAN single point with density of states (6 atoms, 484 k-points, 2,800-point k-mesh for the density of states): 41 s on 4 vCPUs (AMD EPYC)."]}}